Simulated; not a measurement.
{"formula": "Lu6WO12", "space_group": "R-3", "property": "refractive index and optical absorption", "method": {"name": "r²SCAN by independent particles, moved to HSE06's gap, without excitons, local fields, phonons or spin–orbit coupling", "program": "dft", "known_error": "In our tests on 54 crystals with direct gaps over 1.2 eV, it missed the refractive index measured below the gap by 3% on average, while Abbe numbers were about a quarter too high, and absorption near the edge was often only half the measured."}, "notes": ["If p, d or f levels of W form a band edge, spin–orbit coupling mixes them, which can brighten a weak or forbidden transition, though not one that parity forbids.", "r²SCAN puts lutetium's filled 4f level too high, so it may form the valence top here or mix into it, where a real crystal's doesn't.", "The onsets share the error of HSE06's gap. In our tests on 35 oxides of early transition metals to which it gave over 4 eV, HSE06's gap was always wider than the measured one, mostly an edge of absorption, by 1.0 eV on average.", "Coordinates of k are in the reciprocal axes of the conventional cell.", "The remaining notes are on the crystal's structure and ground state.", "In a wide-gap oxide of Ti, V, Nb, Ta, Mo or W, the gap in r²SCAN is typically 0 to 15% below the measured edge of absorption, by our tests.", "With spin–orbit coupling a gap in r²SCAN is usually too narrow, so it needn't be nearer the real one than the gap without."], "caution": "Some of these results are doubtful; see the notes after them.", "structure": {"cell": {"a": 9.601, "c": 9.118}, "sites": [["Lu", "18f", 0.0395, 0.2535, 0.6422], ["W", "3a", 0, 0, 0], ["O", "18f", 0.0301, 0.2209, 0.3981], ["O", "18f", 0.0338, 0.1836, 0.8852]], "relaxed_in": "r²SCAN", "starting_structure": "a calculated one from the Alexandria database"}, "values": {"refractive_index_at_long_wavelengths": 2.05, "electronic_permittivity": 4.21, "refractive_index_at_589_nm": 2.1, "refractive_index_at_589_nm_by_polarisation": {"across c": 2.11, "along c": 2.07}, "birefringence_at_long_wavelengths": 0.033, "birefringence_at_589_nm": 0.034, "abbe_number": 33, "onset_of_direct_absorption_at_1_per_μm_eV": 4.43, "onset_above_band_gap_eV": 0.09, "onset_of_direct_absorption_at_10_per_μm_eV": 4.86, "direct_absorption_at_589_nm_per_μm": 0, "efficiency_of_an_ideal_solar_cell_0.5_μm_thick_by_direct_absorption_percent": 0.0}, "ground_state": {"method": "r²SCAN", "program": "dft", "energy_above_hull_meV_per_atom": 0, "magnetic_order": "none"}, "notes_on_the_results": {"notes": ["Every transition is moved up by 1.30 eV, which makes the least direct gap 4.42 eV, as in HSE06. The band gap in HSE06 is 4.34 eV, and without phonons nothing is absorbed between the two.", "The transition across r²SCAN's least direct gap, at a point near k = (0.55, 0.3, 0.09), is weak: its Kane energy 2|p|²/m is 0.02 eV, as a mean over polarisations (0.03 across c and 0.00 along c). No transition at that point up to 3.0 eV higher has a mean Kane energy of 1 eV.", "The polarisations' onsets lie close together: their spread, from where one reaches 1 per μm to where all do, is 0.01 eV.", "Up to 11 eV, the mean ε₂, smoothed, has peaks of 3.2 at 5.4 eV and 2.8 at 6.7 eV.", "Spin–orbit coupling, which is left out, narrows the least direct gap by 0.11 eV, and may move the onsets by as much."]}, "run_times": {"this_property": ["HSE06 single point with band energies (19 atoms, 3×3×3 k-mesh, bands at 4 k-points): 22 s on 16 vCPUs (AMD EPYC).", "r²SCAN single point with independent-particle optics, 2 runs (19 atoms, 81 k-points): 27 s (1 k-point for the optics, 65 empty bands) and 22 min (89 empty bands) on 4 vCPUs (AMD EPYC).", "Together these used 97 vCPU-minutes."]}}